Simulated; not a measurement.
{"formula": "KInGa2I4", "space_group": "P2/m", "property": "Bader charges", "method": {"name": "r²SCAN+rVV10, with Bader's analysis of the density", "program": "our DFT code", "known_error": "In our tests on over 100 crystals, our DFT code's and VASP's mean charges of an element differed by 0.01 e in the median, and by about 0.3 e at most, in perchlorates, where our DFT code's match a calculation with all the electrons."}, "notes": ["A Bader charge is not an oxidation state: in a salt it's usually smaller, and in an alloy it also counts how the atoms share the space.", "Our own script averages the atoms' charges, and gives any maximum of the density on a bond between two like atoms of a non-metal or metalloid to those atoms.", "The values leave out spin–orbit coupling.", "The remaining notes are on the crystal's structure and ground state.", "The gap of a halide in r²SCAN+rVV10 is typically 25 to 35% too narrow, by our tests."], "structure": {"cell": {"a": 8.216, "b": 4.74, "c": 8.307, "beta": 109.22}, "sites": [["K", "1a", 0, 0, 0], ["In", "1e", 0.5, 0.5, 0], ["Ga", "1f", 0, 0.5, 0.5], ["Ga", "1g", 0.5, 0, 0.5], ["I", "2m", 0.2444, 0, 0.7332], ["I", "2n", 0.2558, 0.5, 0.2671]], "relaxed_in": "r²SCAN+rVV10", "starting_structure": "a calculated one from the Alexandria database"}, "values": {"mean_charges_e": {"K": 0.81, "In": 0.62, "Ga": 0.56, "I": -0.64}, "mean_basin_volumes_Å3": {"K": 22.1, "In": 32.3, "Ga": 25.1, "I": 50.2}}, "ground_state": {"method": "r²SCAN+rVV10", "program": "our DFT code", "energy_above_hull_meV_per_atom": 118, "magnetic_order": "none"}, "run_times": {"this_property": ["Our DFT code, r²SCAN+rVV10 single point with Bader charges (8 atoms, 120 k-points): 13 s on 4 vCPUs (AMD EPYC)."]}}